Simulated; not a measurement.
{"series": "Loss of NEt2 from MMe2(NEt2) as a radical, in the gas", "what_changes": "the central atom, M", "about": "These values are gathered from the members' own records, and the series may have further members that aren't given here. A pair of members is compared in the methods that have both. The methods disagree on it if two put it in opposite orders, each by more than any stated margin, and it's otherwise too close to tell if one is within that margin. Signs are counted likewise. A percentage is null where the mean size is within the margin. Agreement between methods doesn't show that they're right.", "quantities": [{"quantity": "the reaction's enthalpy at 298 K, in kJ/mol", "methods_and_checks": ["Single points, in Gaussian bases, on PBE0-D3(BJ) structures, with shared vibrational and spin–orbit terms. CCSD(T) is in a triple-zeta basis, with MP2's correction to quadruple zeta. A member may never have been made. The check that follows covers only the members that are marked as within it. On 36 measured main-group bond enthalpies (nearly all to H, halogens or alkyls, and none of them to Ga or In), ωB97M-V is off by a mean of 10 kJ/mol (3.1%), and passes the marks that were set beforehand."], "members": [{"member": "BMe2(NEt2)", "ωB97M-V": 517.3, "PBE0-D3(BJ)": 493.4, "r²SCAN-D4": 473.0, "ωB97M(2)": 521.7, "CCSD(T)": 518.7}, {"member": "AlMe2(NEt2)", "ωB97M-V": 399.0, "PBE0-D3(BJ)": 369.5, "r²SCAN-D4": 361.8, "ωB97M(2)": 399.2, "CCSD(T)": 398.8}, {"member": "GaMe2(NEt2)", "ωB97M-V": 327.7, "PBE0-D3(BJ)": 314.5, "r²SCAN-D4": 304.9, "ωB97M(2)": 339.9, "CCSD(T)": 344.2}, {"member": "InMe2(NEt2)", "ωB97M-V": 259.5, "PBE0-D3(BJ)": 243.9, "r²SCAN-D4": 232.2, "ωB97M(2)": 268.5, "CCSD(T)": 269.4}, {"member": "PMe2(NEt2)", "ωB97M-V": 290.3, "PBE0-D3(BJ)": 271.8, "r²SCAN-D4": 252.5, "ωB97M(2)": 294.8, "CCSD(T)": 288.5}, {"member": "AsMe2(NEt2)", "ωB97M-V": 230.1, "PBE0-D3(BJ)": 220.7, "r²SCAN-D4": 205.4, "ωB97M(2)": 242.9, "CCSD(T)": 238.3}, {"member": "SbMe2(NEt2)", "ωB97M-V": 213.6, "PBE0-D3(BJ)": 204.2, "r²SCAN-D4": 189.8, "ωB97M(2)": 225.0, "CCSD(T)": 221.7}, {"member": "BiMe2(NEt2)", "ωB97M-V": 170.1, "PBE0-D3(BJ)": 164.1, "r²SCAN-D4": 153.8, "ωB97M(2)": 182.7, "CCSD(T)": 183.4}], "agreement": {"margin": 4.0, "all methods": {"on_each_member's_sign": {"agree": 8, "disagree": 0}, "on_each_pair's_order": {"agree": 28, "disagree": 0}}, "PBE0-D3(BJ) against ωB97M-V": {"on_each_member's_sign": {"agree": 8, "disagree": 0}, "on_each_pair's_order": {"agree": 28, "disagree": 0}, "mean_difference": -15.7, "mean_absolute_difference_as_percent_of_the_mean_size": 5.2, "mean_absolute_difference_in_changes_between_members_as_percent_of_their_mean_size": 7.2}, "r²SCAN-D4 against ωB97M-V": {"on_each_member's_sign": {"agree": 8, "disagree": 0}, "on_each_pair's_order": {"agree": 28, "disagree": 0}, "mean_difference": -29.3, "mean_absolute_difference_as_percent_of_the_mean_size": 9.7, "mean_absolute_difference_in_changes_between_members_as_percent_of_their_mean_size": 8.5}, "ωB97M(2) against ωB97M-V": {"on_each_member's_sign": {"agree": 8, "disagree": 0}, "on_each_pair's_order": {"agree": 28, "disagree": 0}, "mean_difference": 8.39, "mean_absolute_difference_as_percent_of_the_mean_size": 2.8, "mean_absolute_difference_in_changes_between_members_as_percent_of_their_mean_size": 4.2}, "CCSD(T) against ωB97M-V": {"on_each_member's_sign": {"agree": 8, "disagree": 0}, "on_each_pair's_order": {"agree": 28, "disagree": 0}, "mean_difference": 6.93, "mean_absolute_difference_as_percent_of_the_mean_size": 2.5, "mean_absolute_difference_in_changes_between_members_as_percent_of_their_mean_size": 6.0}}}, {"quantity": "the length of the bond that breaks, in Å", "methods_and_checks": ["Relaxed in PBE0-D3(BJ), in the DFT code. On 33 measured gas-phase bond lengths, PBE0-D3(BJ) is off by a mean of 0.009 Å (0.5%), and passes the marks that were set beforehand."], "members": [{"member": "BMe2(NEt2)", "PBE0-D3(BJ)": 1.403}, {"member": "AlMe2(NEt2)", "PBE0-D3(BJ)": 1.782}, {"member": "GaMe2(NEt2)", "PBE0-D3(BJ)": 1.825}, {"member": "InMe2(NEt2)", "PBE0-D3(BJ)": 2.036}, {"member": "PMe2(NEt2)", "PBE0-D3(BJ)": 1.694}, {"member": "AsMe2(NEt2)", "PBE0-D3(BJ)": 1.855}, {"member": "SbMe2(NEt2)", "PBE0-D3(BJ)": 2.028}, {"member": "BiMe2(NEt2)", "PBE0-D3(BJ)": 2.179}]}]}